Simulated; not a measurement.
{"formula": "Ga4SnS7", "space_group": "Pc", "property": "an insulator's quasiparticle gap, as photoemission measures it", "method": {"name": "G₀W₀, starting from the crystal as relaxed in r²SCAN", "program": "dft", "settings": {"start": "r²SCAN"}, "as_run": ["G₀W₀ from r²SCAN, by the DFT code, on the structure that r²SCAN relaxed in the DFT code, with the screening's full dependence on frequency and without spin–orbit coupling or phonons."], "by_quantity": ["band gap, least direct gap: G₀W₀ from r²SCAN"], "in_general": "One step of many-body perturbation theory corrects a starting functional's band edges for screened exchange and correlation. Excitons, phonons and spin–orbit coupling, which usually lower absorption edges, are left out. Started from r²SCAN it averaged 0.1 eV above 24 simple solids' measured gaps, and started from HSE06 0.3, scattering by 0.2. From r²SCAN, shallow filled d levels left gaps too narrow, by 1.4 eV in CuCl and 0.5 in ZnO, probably partly because our basis is incomplete. The DFT code calculates the quasiparticle levels. Our own scripts extrapolate them in plane waves and k-points, interpolate the corrections onto the crystal's denser bands, and for heavy atoms may estimate spin–orbit coupling from its effect in r²SCAN."}, "notes": ["G₀W₀ from r²SCAN, by the DFT code, on the structure that r²SCAN relaxed in the DFT code, with the screening's full dependence on frequency and without spin–orbit coupling or phonons."], "caution": "Some of these results are doubtful; see the notes after them.", "structure": {"cell": {"a": 7.31, "b": 6.42, "c": 12.515, "beta": 106.36}, "sites": [["Ga", "2a", 0, 0.0605, 0], ["Ga", "2a", 0.2491, 0.4251, 0.508], ["Ga", "2a", 0.3703, 0.2469, 0.2424], ["Ga", "2a", 0.5044, 0.0726, 0.0022], ["Sn", "2a", 0.8489, 0.3677, 0.1984], ["S", "2a", 0.0916, 0.0642, 0.1915], ["S", "2a", 0.2163, 0.2435, 0.9294], ["S", "2a", 0.3629, 0.4198, 0.6924], ["S", "2a", 0.4771, 0.2628, 0.4367], ["S", "2a", 0.6029, 0.0608, 0.1935], ["S", "2a", 0.7325, 0.2586, 0.9565], ["S", "2a", 0.9626, 0.2702, 0.4358]], "relaxed_in": "r²SCAN", "starting_structure": "a measured one from the Crystallography Open Database"}, "values": {"band_gap_by_G₀W₀_from_r²SCAN_in_eV": 3.75, "least_direct_gap_by_G₀W₀_from_r²SCAN_in_eV": 3.95, "excess_of_the_least_direct_gap_over_the_band_gap_by_G₀W₀_from_r²SCAN_in_eV": 0.21}, "notes_on_the_results": {"notes": ["Band gap by G₀W₀: 3.75 eV, indirect, from the zone-boundary point k = (0.5, 0, 0) to Γ. The least direct gap is 3.95 eV, at Γ. Here k is in the reciprocal axes of the conventional cell.", "In r²SCAN, G₀W₀'s two edge states lie 2.70 eV apart. With bare exact exchange in place of r²SCAN's exchange and correlation they would lie 9.0 eV apart, so screening takes back 5.3 eV. The quasiparticles' weights Z are 0.77 at the top and 0.80 at the bottom.", "Convergence: 12 k-points, with the screening and the empty bands cut off at 100 eV, give an unconverged 3.74 eV. Extrapolating the mesh, from 4 and 12 points, changes that by 0.00 eV. Extrapolating the basis, by runs with harder PAW files and cutoffs of up to 260 eV on a coarser mesh, and by a remainder that is fitted to higher cutoffs in small cells, changes it by 0.00 eV. An edge lies between the mesh's points, where the correction is interpolated. The numerical error is about ±0.06 eV, mostly from the basis.", "Spin–orbit coupling changes r²SCAN's gap by under 0.02 eV."], "on_the_method": {"caveats": ["An edge lies between the mesh's points, where the correction is interpolated. The numerical error is about ±0.06 eV, mostly from the basis."], "uncertainty_of_the_calculation": {"band gap": "0.06 eV"}}}, "run_times": {"this_calculation": ["G₀W₀@r²SCAN quasiparticle energies with their ground state, 2 runs (24 atoms): 33 s (4 k-points, 1,388 bands, 100 eV screening cutoff) and 53 s (2 k-points, 2,860 bands, 165 eV screening cutoff) on 16 vCPUs (AMD EPYC).", "G₀W₀@r²SCAN quasiparticle energies with their ground state, 2 runs (24 atoms): 34 s (12 k-points, 1,388 bands, 100 eV screening cutoff) and 77 s (2 k-points, 5,512 bands, 260 eV screening cutoff) on 60 vCPUs (AMD EPYC).", "G₀W₀@r²SCAN quasiparticle energies with their ground state, 2 runs (24 atoms, 2 k-points): 30 s (1,388 bands, 100 eV screening cutoff) and 73 s (1,525 bands, 105 eV screening cutoff) on 4 vCPUs (AMD EPYC).", "r²SCAN single point with band energies (24 atoms, 24 k-points, bands at 4 k-points): 16 s on 4 vCPUs (AMD EPYC).", "r²SCAN+SOC single point with band energies (24 atoms, 24 k-points, with a search for the band edges over many further k-points): 36 s on 16 vCPUs (AMD EPYC).", "Together these used 2.5 vCPU-hours."]}}